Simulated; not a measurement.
{"formula": "Ti2CoNiRh2Al2", "space_group": "P-4m2", "property": "relaxed structure and formation energy", "method": {"name": "r²SCAN", "program": "dft", "known_error": "On magnetic metals in our tests, it missed measured formation enthalpies by 0.08 eV per atom and volumes by 2% on average. Its competing phases and elements may have used any of our builds. Put on one zero, their energies agreed within 0.13 meV per atom in nine of ten, but about one magnetic run in fifty ended in another state."}, "notes": ["A learned potential took the relaxation's first steps, and DFT finished it. No distortion of lower symmetry was looked for, except any that an order of spins or orbitals brings, so the crystal may be unstable against one.", "The hull is built from a list of measured and predicted phases of these elements, in the same method. Most of those were relaxed by a learned potential and then loosely by DFT, which in a few left the potential's cell as it was.", "In our tests the cohesive energies of 22 transition metals missed by 0.4 eV per atom on average, and a compound carries its elements' errors in proportion.", "The states at the Fermi level are averaged over about 0.1 eV.", "A label such as Rh1 counts that element's sites, in the structure's order.", "Our list of phases has no other structure of this formula, so none was compared.", "r²SCAN puts the magnetic metals Cr, Fe and Co too low in energy beside many of their compounds, so one that has been made can seem unstable, most of all where that element is among its competing phases. In our tests, the formation energies of CoSb, Co₂P, Zr₂Co, HfCo₂, FeGe, FeSi and Cr₃Si lay about 0.1 to 0.2 eV per atom above measured ones, but those of Pt's alloys with Cr or Fe (CrPt₃, FePt, FePt₃ and Fe₃Pt) lay about as far below.", "r²SCAN can give a metal moments that are too large, or that the real one lacks, and can choose the wrong order."], "structure": {"cell": {"a": 4.227, "c": 5.977}, "sites": [["Ti", "2g", 0, 0.5, 0.2488], ["Co", "1a", 0, 0, 0], ["Ni", "1c", 0.5, 0.5, 0.5], ["Rh", "1b", 0.5, 0.5, 0], ["Rh", "1d", 0, 0, 0.5], ["Al", "2g", 0, 0.5, 0.7501]], "relaxed_in": "r²SCAN", "before_relaxation": {"source": "a calculated one from the Open Quantum Materials Database", "space_group": "P-4m2", "cell": {"a": 4.24, "c": 6.002}, "sites": [["Ti", "2g", 0, 0.5, 0.2489], ["Co", "1a", 0, 0, 0], ["Ni", "1c", 0.5, 0.5, 0.5], ["Rh", "1b", 0.5, 0.5, 0], ["Rh", "1d", 0, 0, 0.5], ["Al", "2g", 0, 0.5, 0.7499]]}}, "values": {"formation_energy_eV_per_atom": -0.831, "energy_above_hull_meV_per_atom": 18, "cohesive_energy_eV_per_atom": 5.43, "band_gap_eV": 0.0, "states_at_fermi_level_per_eV_per_atom": 0.53, "unenhanced_sommerfeld_coefficient_mJ_per_K2_per_mol_of_atoms": 1.26, "density_g_per_cm3": 7.36, "volume_Å3_per_atom": 13.35, "magnetic_order": "antiferromagnetic", "kind_of_order_is_decided_in_this_method": true, "net_moment_μB_per_formula_unit": 0.0, "dimensions_of_bonding": 3, "is_polar": false, "nearest_neighbours_Å": {"Ti–Co": 2.58, "Ti–Rh": 2.58, "Co–Al": 2.59, "Ni–Al": 2.59, "Rh–Al": 2.59}, "neighbours": {"Ti": "2 Co at 2.58 Å, 4 Rh (2 at 2.58 and 2 at 2.59 Å), 2 Ni at 2.59 Å and 6 Al (1 at 2.98, 4 at 2.99 and 1 at 3.00 Å)", "Co": "4 Ti at 2.58 Å, 4 Al at 2.59 Å and 6 Rh at 2.99 Å", "Ni": "4 Al at 2.59 Å, 4 Ti at 2.59 Å and 6 Rh at 2.99 Å", "Rh1": "4 Ti at 2.58 Å, 4 Al at 2.59 Å, 2 Ni at 2.99 Å and 4 Co at 2.99 Å", "Rh2": "4 Al at 2.59 Å, 4 Ti at 2.59 Å, 2 Co at 2.99 Å and 4 Ni at 2.99 Å", "Al": "2 Co at 2.59 Å, 4 Rh at 2.59 Å, 2 Ni at 2.59 Å and 6 Ti (1 at 2.98, 4 at 2.99 and 1 at 3.00 Å)"}, "lowest_mixture_of_other_formulas": [{"formula": "Rh2TiAl", "space_group": "I4/mmm", "share_of_atoms": 0.5, "formation_energy_eV_per_atom": -1.077, "structure_is_from": "OQMD"}, {"formula": "Co2TiAl", "space_group": "Fm-3m", "share_of_atoms": 0.25, "formation_energy_eV_per_atom": -0.604, "structure_is_from": "the Materials Project"}, {"formula": "Ni2TiAl", "space_group": "Fm-3m", "share_of_atoms": 0.25, "formation_energy_eV_per_atom": -0.636, "structure_is_from": "the Materials Project"}], "energy_above_that_mixture_meV_per_atom": 18}, "notes_on_the_results": {"notes": ["The formation energy is relative to ω-Ti (lower in r²SCAN than its usual form), ferromagnetic fcc Co (lower in r²SCAN than its usual form), ferromagnetic fcc Ni, fcc Rh and fcc Al."]}, "run_times": {"relaxation_and_ground_state": ["The learned potential PET-OMat, first guess at the structure, which DFT may not use (8 atoms): 15 s on 4 vCPUs (AMD EPYC).", "r²SCAN single point, 11 runs: from 12 s (8 atoms, 392 k-points, light settings) to 46 s (8 atoms, 864 k-points, spin-polarised) on 4 vCPUs (AMD EPYC), summing to 5.0 min.", "r²SCAN single point, 3 runs (16 atoms, spin-polarised): from 19 s (256 k-points, light settings) to 29 s (250 k-points, light settings) on 16 vCPUs (AMD EPYC), summing to 75 s.", "r²SCAN relaxation (8 atoms, 392 k-points, spin-polarised, 4 steps): 14 s on 16 vCPUs (AMD EPYC).", "r²SCAN single point with band energies (16 atoms, 432 k-points, bands at 123 k-points, spin-polarised): 48 s on 16 vCPUs (AMD EPYC).", "Together these used 58 vCPU-minutes."]}}